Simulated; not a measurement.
{"formula": "AuSn4", "space_group": "Ccce", "property": "electron–phonon coupling and superconductivity", "method": {"name": "Harmonic phonons and their coupling to the electrons by linear response in r²SCAN, without spin–orbit coupling, and then the isotropic Eliashberg equations, with an assumed μ* of 0.13, the conventional value (arXiv:cond-mat/9604124), which we take at the phonons' root mean square energy", "program": "dft", "known_error": "In our tests on 39 superconductors it gave 0.3 to 5.5 times the measured transition temperature, and typically 1.3 times, on 20 its λ was typically 1.5 times the value inferred from experiment, and a few metals that hardly superconduct, or don't, got transitions of up to 12 K."}, "notes": ["The mesh of phonons stands for a supercell 13 Å wide. The electrons' smearing of 0.4 eV, with which the phonons were calculated, can hide a weak charge-density wave. For the sums over the Fermi surface, the phonons and their coupling were interpolated onto a much denser mesh.", "Spin–orbit coupling is left out, which may matter with Au.", "Our own script gets the gap at 0 K, which is Δ and not 2Δ, from the isotropic transition by Mitrović's fit, the coherence length from that gap, and the penetration depth from λ and the plasma energy, as means over directions for a crystal without defects.", "The remaining notes are on the crystal's structure and ground state.", "r²SCAN puts grey tin, the reference for Sn, about 0.1 eV per atom too far below white tin, the metal (against the real difference in Mehl et al., arXiv:2010.07168). So a metal's formation energy can be about 0.1 eV too high for each Sn atom, as our fit to measured intermetallics also finds, with a wide scatter. That changes its energy above the hull only where elemental Sn is a competing phase."], "structure": {"origin_choice": 2, "cell": {"a": 6.577, "b": 11.854, "c": 6.538}, "sites": [["Au", "4a", 0, 0.25, 0.25], ["Sn", "16i", 0.1647, 0.1194, 0.5852]], "relaxed_in": "r²SCAN", "starting_structure": "a calculated one from the Materials Project"}, "values": {"electron_phonon_coupling_lambda": 0.84, "lambda_by_the_element_that_moves": {"Au": 0.2, "Sn": 0.64}, "three_lowest_branches_share_of_lambda_percent": 24, "most_strongly_coupled_share_of_the_zone_that_gives_half_of_lambda_percent": 46, "superconducting_temperature_K": 3.2, "superconducting_temperature_at_other_mu_star_K": {"0.10": 4.0, "0.16": 2.4}, "superconducting_temperature_anisotropic_K": 3.2, "superconducting_temperature_by_mcmillans_formula_K": 3.4, "superconducting_temperature_by_allen_and_dynes_formula_K": 3.6, "superconducting_gap_meV": 0.51, "gap_spread_percent": 26, "london_penetration_depth_nm": 49, "coherence_length_nm": 180, "sommerfeld_coefficient_with_phonon_enhancement_mJ_per_K2_per_mol_of_formula_units": 9.6, "states_of_both_spins_at_fermi_level_per_eV_per_atom": 0.44, "plasma_energy_eV": 5.5, "root_mean_square_fermi_speed_1e6_m_per_s": 0.82, "coupling_weighted_logarithmic_mean_phonon_energy_meV": 6.9, "coupling_weighted_root_mean_square_phonon_energy_meV": 9.0, "lambda_times_mean_square_phonon_energy_meV2": 69, "phonon_energy_below_which_half_of_lambda_lies_meV": 6.6, "highest_phonon_energy_meV": 17}, "measured": ["The measured superconducting critical temperature is 2.42 K, by heat capacity, on a single crystal, for the crystal whose published structure has space group Aea2 (Shen et al., Communications Materials, 2020).", "Measured on AuSn4 (orthorhombic, Aea2): superconducting temperature 2.38 K."], "ground_state": {"method": "r²SCAN", "program": "dft", "energy_above_hull_meV_per_atom": 85, "magnetic_order": "none"}, "notes_on_the_results": {"notes": ["The anisotropic transition temperature is from equations that let the gap vary over the Fermi surface, and follow the density of states away from the Fermi level. At a quarter of that temperature, the middle 90% of the states at the Fermi level have gaps of 0.45 to 0.58 meV, a spread of 26% of their mean.", "With an eighth of the points on the mesh for the Fermi surface, λ comes out 3% lower, and the transition 0.2 K lower. The full mesh's density of states is within 3% of the converged one. There were 2 runs, in which the phonons' mesh, the k-points and the Fermi surface's mesh stood for supercells of the following widths. At 12, 35 and 92 Å, the softest phonons depended much on their interpolation, and λ was 0.86. The run at 13, 39 and 105 Å gave this result. At q = (0.5, 0.5, 0) and q = (0.5, 0.5, 0.5) in the reciprocal axes of the cell that is given, where a distortion would double the primitive cell, the phonons are merely interpolated, so an instability there could be missed."]}, "run_times": {"this_property": ["r²SCAN single point, 2 runs (10 atoms): 11 s (36 k-points) and 24 s (360 k-points) on 4 vCPUs (AMD EPYC).", "r²SCAN relaxation, 2 runs (10 atoms, 5 steps): 11 s (144 k-points) and 13 s (360 k-points) on 16 vCPUs (AMD EPYC).", "r²SCAN DFPT electron–phonon coupling with its ground state, Boltzmann resistivity and Eliashberg equations, 2 runs (10 atoms): 72 min (162 k-points, 6-point q-mesh, 3,072-point fine k- and q-mesh) and 5.5 h (216 k-points, 8-point q-mesh, 4,096-point fine k- and q-mesh) on 60 vCPUs (Intel Xeon).", "Together these used 405 vCPU-hours."]}}